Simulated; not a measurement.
{"formula": "K3AlTe3", "space_group": "P2_1/c", "property": "effective masses", "method": {"name": "r²SCAN+rVV10 without spin–orbit coupling or phonons, as the bare bands' conductivity masses, averaged over each edge's carriers at 300 K", "program": "The DFT code and BoltzTraP2 26.3.1", "known_error": "In our tests against HSE06 with spin–orbit coupling, r²SCAN's mean masses were 8% off for the electrons of 12 semiconductors and 13% off for the holes of nine, which were mostly too light."}, "notes": ["A carrier's mass is the harmonic mean over directions.", "The distance to the next band is the least at one k-point, among the states within 0.1 eV of the edge.", "Spin–orbit coupling on its heavy atoms can change the masses markedly.", "Coordinates of k are in the reciprocal axes of the conventional cell.", "The remaining notes are on the crystal's structure and ground state.", "The gap in r²SCAN+rVV10 is typically 20 to 30% too narrow, by our tests."], "values": {"electron_mass_mₑ": 0.91, "electron_masses_by_direction_mₑ": {"along b": 0.63, "at 16° from the normal to the ab plane": 0.78, "at 16° from a": 2.4}, "electron_density_of_states_mass_mₑ": 1.0, "effective_density_of_conduction_states_at_300_K_per_cm3": 2.7e+19, "conduction_bottom_at": "Γ", "distance_to_the_next_conduction_band_eV": 0.22, "hole_mass_mₑ": 1.9, "hole_masses_by_direction_mₑ": {"at 10° from c": 1.2, "along b": 1.7, "at 10° from the normal to the bc plane": 6.4}, "hole_density_of_states_mass_mₑ": 3.0, "effective_density_of_valence_states_at_300_K_per_cm3": 1.3e+20, "valence_top_at": "near k = (0.54, 0, −0.3)", "distance_to_the_next_valence_band_eV": 0.0}, "structure": {"cell": {"a": 8.586, "b": 13.561, "c": 11.178, "beta": 127.41}, "sites": [["K", "4e", 0.1342, 0.1161, 0.4762], ["K", "4e", 0.1623, 0.0937, 0.8965], ["K", "4e", 0.3761, 0.6855, 0.5849], ["Al", "4e", 0.4357, 0.0639, 0.3369], ["Te", "4e", 0.1416, 0.1857, 0.1838], ["Te", "4e", 0.3366, 0.6133, 0.87], ["Te", "4e", 0.3661, 0.5574, 0.2677]], "relaxed_in": "r²SCAN+rVV10", "starting_structure": "a calculated one from the Materials Project"}, "ground_state": {"method": "r²SCAN+rVV10", "program": "dft", "energy_above_hull_meV_per_atom": 0, "magnetic_order": "none"}, "run_times": {"this_property": ["r²SCAN+rVV10 single point with band energies, 7 runs (28 atoms, 12 k-points): from 11 s (bands at 1 k-point) to 2.3 min (bands at 320 k-points) on 16 vCPUs (AMD EPYC), summing to 10 min.", "BoltzTraP2, band interpolation and Boltzmann transport (28 atoms, 12 bands, 678 irreducible k-points): 17 s on 4 vCPUs (AMD EPYC).", "Together these used 2.8 vCPU-hours."]}}